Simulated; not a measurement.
{"subject": "A step of wet etching: the Si–H bond of SiF₃–H, attacked in water by peracetic acid, as an oxidant, with 3 further water molecules", "context": "The molecule can be a dissolved product of etching. The etchant is met in mixtures of HF, H₂O₂ and acetic acid. Clusters and etchants are crossed systematically, so this needn't be a workable etch, and one step's rate isn't a film's etch rate.", "cluster_smiles": "F[Si:1](F)(F)[H:2]", "etchant_smiles": "[OH:3][O:4]C(C)=O", "numbered_atoms": "1 is the centre, 2 leaves it, and 3 or an atom like it attacks, and parts from 4. Protons on N, O, S and halogens are free to move, so the names are of the starting forms.", "total_charge": 0, "method": {"search": "A learned potential (OrbMol-v2), with a correction for the solvent that we fitted to DFT, searched at random for the complexes, intermediates and saddles, with protons passing directly or by way of the other molecules. It kept only paths on which the named etchant breaks the named bond, though a water may bind the centre too, and which leave the cluster's other bonds whole. So an attack by another of the molecules, on another bond or on a capping group may be faster. Most of that search ran on a quicker network that we taught to copy the potential, which then refined the lowest. All structures are closed shells, so no path by way of radicals, or of the solid's own electrons and holes, was searched.", "structures_and_vibrations": "B3LYP-D4 in PySCF, in a C-PCM continuum of water with SMD's radii (but at least 2 Å for metals), then converged the lowest candidates, followed each saddle downhill to both its ends by relaxations in short steps, and gave the vibrations, by differences of its forces. Its basis is def2-SVP on H to F, and def2-TZVP on heavier atoms without the main groups' f functions, with diffuse functions on N, chalcogens and halogens. Every structure, vibration and energy here is from DFT or beyond. ", "energies": "Final energies are single points by PySCF, in the def2-TZVPD basis with density fitting, in SMD's continuum of water at 25 °C, with SMD18's radii for Br and I and at least 2 Å for each metal. Elements past Kr have def2's scalar-relativistic core potentials, and there is no other relativity, no spin–orbit coupling and no counterpoise correction. The second continuum is C-PCM, with 1.2 times the van der Waals radii (1.32 Å for H, and at least 2.4 Å for metals) and no surface tensions. The values in a vacuum are on the same structures. There most ions with two or more negative charges don't bind their last electrons, which only the basis holds in. CCSD(T) is a composite estimate of its basis limit in a vacuum, with ωB97M-V's solvation energy added: Hartree–Fock in quadruple zeta, MP2's correlation extrapolated from triple and quadruple zeta (both by PySCF), and Psi4's DLPNO-CCSD(T) less its local MP2 in triple zeta, with its normal cut-offs, but for a tight one on pairs and looser ones on triples. The bases are jun-cc-pV(n+d)Z for H, B to F and Al to Cl, cc-pwCVnZ for the d block, and aug-cc-pwCVnZ less its highest diffuse shell for the heavier p block, with core potentials from Cu on. The d block's outer cores and the heavier p block's d shells are correlated, and other cores are frozen. On 14 small reactions of ours, the local approximation was 0.014 eV (0.6% of their mean size) from canonical CCSD(T) on average, and at most 0.04 eV (3%), and bound every complex a little too weakly.", "charges_and_bond_orders": "Charges, Wiberg's bond orders (both in intrinsic atomic orbitals) and frontier levels are ωB97M-V's in SMD. Atoms are numbered by their lines in that point's own structure, and angles are in degrees.", "free_energies": "A free energy adds to each method's energy the zero-point and thermal terms of a rigid rotor and harmonic oscillator, with Grimme's free-rotor entropy for soft modes, at 1 mol/L. Each state is the lowest arrangement that was found for it, with no symmetry number or entropy of conformers, so values are for one bond. Changes of conformer and of hydrogen bonds, the moves of protons away from an intermediate's centre or within the reactants' and products' complexes, and a metal's uptake of water are all taken to be fast.", "barriers_and_rates": "The barrier is the largest rise in free energy along the path, from the separate reactants, their complex, or any intermediate that is reached before that rise's top. B3LYP-D4, with estimated thermal terms, judges which minima off the path are so reached. But where such a minimum seemed deep enough to raise the barrier, and its way in lay within about 30 kJ/mol of that top, ωB97M-V at 25 °C settles it for all methods. Every method's barrier is along the path that is lowest by ωB97M-V, which needn't be its own lowest. Rates are Eyring's, with no tunnelling or recrossing. The continuum is that of pure water at 25 °C at every temperature, which is a rough stand-in for a hot or concentrated bath, and its own entropy is counted in the energy. Bringing molecules together costs a gas's entropy here, so a barrier from the separate reactants probably grows too fast with temperature, by roughly 15 kJ/mol in 100 K, and these rates give no reliable activation energy."}, "known_errors": "These calculations missed their check against measurements, in every method. On 31 measured rates of molecules in water, ωB97M-V's barriers are 13 kJ/mol (17%) off on average, which is over a hundredfold in rate. It orders 49 of 53 clearly different pairs of molecules' rates rightly, but its differences are about as far off as the measured ones are large. Against 19 etch rates of Si, Ge and their compounds, each taken as one site's barrier, it's 27 kJ/mol (30%) off, and orders only 16 of 21 clear pairs rightly, so it doesn't predict selectivities. Its 22 activation energies are 30 kJ/mol (51%) too low on average. No molecule tested an oxidation, fluoride's attack on Si, or any bond of Si or Ge but Si–O, and nothing tested HfO₂, ZrO₂, a low-k film or any III–V compound but AlN. For Si–Si and Si–H bonds, ωB97M-V's barriers are 4 kJ/mol (5%) off on average against five etch rates of silicon, in baths with no oxidant. In our oxidations by peroxides, ωB97M-V is on average 14 kJ/mol (about 12% of the barrier) above CCSD(T) at 100 highest saddles whose O–O is over 1.7 Å, by up to 49, but on average level with it at 292 shorter ones. So a barrier with a long O–O is probably too high, and its choice between two mechanisms with unlike O–O lengths is unreliable. The products' complex is the lowest oxidised form that was found, which may lie further steps beyond the last saddle. In our own tests, three new searches in place of the one, with an earlier and less thorough way of following them up, moved 102 barriers by 4 kJ/mol (6%) on average, 13 of them by over 10, and by at most 26. Converging and vibrating the structures again in a triple-zeta basis on every atom moved 21 smaller cases' barriers by 1.2 kJ/mol (1.4%) on average, and by at most 4. The forces leave out the grid's response. Adding it, on a finer grid, moved 34 structures' free energies by 0.3 kJ/mol on average (0.4% of a typical barrier), and by at most 3.", "separate_reactants": {"about": "The zero of every level is the cluster alone at 1 mol/L, and the etchant together with its waters at 1 mol/L, each in the continuum.", "cluster": {"centre": "Si2", "centre's_charge": 1.9, "centre's_neighbours": [{"atoms": "Si2–H5", "group": "H, which leaves", "length_ang": 1.453, "bond_order": 0.87, "charge": -0.18}, {"atoms": "Si2–F1", "group": "F", "length_ang": 1.59, "bond_order": 0.66, "charge": -0.57, "hydrogen_bonds_accepted": 0, "angle_from_the_leaving_atom": 112}, {"atoms": "Si2–F3", "group": "F", "length_ang": 1.59, "bond_order": 0.66, "charge": -0.57, "hydrogen_bonds_accepted": 0, "angle_from_the_leaving_atom": 112}, {"atoms": "Si2–F4", "group": "F", "length_ang": 1.59, "bond_order": 0.66, "charge": -0.57, "hydrogen_bonds_accepted": 0, "angle_from_the_leaving_atom": 112}], "highest_filled_eV": -13.462, "lowest_empty_eV": 1.014}, "etchant_with_its_waters": {"molecules": "C₂H₄O₃ + 3 H₂O", "highest_filled_eV": -11.032}}, "mechanism": "oxidation in several steps", "lowest_path_found": [{"point": "the reactants' complex", "molecules": "C₂H₄O₃ + SiHF₃ + 3 H₂O", "free_energy_at_25_C_kJ_per_mol": {"ωB97M-V": 28.7, "PBE0-D3(BJ)": 32.0, "r²SCAN-D4": 26.7, "LC-ωPBE-D3(BJ)": 32.0, "CCSD(T)": 33.3, "ωB97M-V in C-PCM": 30.1}, "energy_without_thermal_terms_by_ωB97M-V_kJ_per_mol": -19.6, "centre": "Si2", "centre's_charge": 1.84, "centre's_neighbours": [{"atoms": "Si2–H5", "group": "H, which leaves", "length_ang": 1.451, "bond_order": 0.86, "charge": -0.19}, {"atoms": "Si2–F1", "group": "F", "length_ang": 1.612, "bond_order": 0.62, "charge": -0.59, "hydrogen_bonds_accepted": 0, "angle_from_the_leaving_atom": 106}, {"atoms": "Si2–F3", "group": "F", "length_ang": 1.596, "bond_order": 0.65, "charge": -0.58, "hydrogen_bonds_accepted": 0, "angle_from_the_leaving_atom": 116}, {"atoms": "Si2–F4", "group": "F", "length_ang": 1.597, "bond_order": 0.64, "charge": -0.57, "hydrogen_bonds_accepted": 0, "angle_from_the_leaving_atom": 118}]}, {"point": "saddle 1", "what": "Between the two ends of its descents, Si2–O6 forms and H23 moves from O6 to O13.", "unstable_mode_per_cm": "68i", "that_mode_mostly_changes": ["Si2–O6"], "free_energy_at_25_C_kJ_per_mol": {"ωB97M-V": 29.2, "PBE0-D3(BJ)": 30.3, "r²SCAN-D4": 24.2, "LC-ωPBE-D3(BJ)": 30.3, "CCSD(T)": 35.9, "ωB97M-V in C-PCM": 32.3}, "energy_without_thermal_terms_by_ωB97M-V_kJ_per_mol": -19.9, "centre": "Si2", "centre's_charge": 1.82, "centre's_neighbours": [{"atoms": "Si2–H5", "group": "H, which leaves", "length_ang": 1.454, "bond_order": 0.85, "charge": -0.2}, {"atoms": "Si2–F1", "group": "F", "length_ang": 1.629, "bond_order": 0.6, "charge": -0.61, "hydrogen_bonds_accepted": 0, "angle_from_the_leaving_atom": 101}, {"atoms": "Si2–F3", "group": "F", "length_ang": 1.607, "bond_order": 0.63, "charge": -0.58, "hydrogen_bonds_accepted": 0, "angle_from_the_leaving_atom": 120}, {"atoms": "Si2–F4", "group": "F", "length_ang": 1.604, "bond_order": 0.64, "charge": -0.58, "hydrogen_bonds_accepted": 0, "angle_from_the_leaving_atom": 119}, {"atoms": "Si2–O6", "group": "OH(O)", "length_ang": 2.21, "bond_order": 0.23, "charge": -0.38, "hydrogen_bonds_accepted": 0, "angle_from_the_leaving_atom": 82}], "other_changing_bonds": [{"atoms": "O6–H23", "length_ang": 1.065, "bond_order": 0.58}, {"atoms": "O13–H23", "length_ang": 1.425, "bond_order": 0.25}]}, {"point": "intermediate 1", "what": "an adduct", "molecules": "SiC₂H₄O₃F₃⁻ + H₃O⁺ + 2 H₂O", "free_energy_at_25_C_kJ_per_mol": {"ωB97M-V": 20.3, "PBE0-D3(BJ)": 17.7, "r²SCAN-D4": 7.7, "LC-ωPBE-D3(BJ)": 18.9, "CCSD(T)": 33.0, "ωB97M-V in C-PCM": 31.8}, "energy_without_thermal_terms_by_ωB97M-V_kJ_per_mol": -35.1, "centre": "Si2", "centre's_charge": 1.78, "centre's_neighbours": [{"atoms": "Si2–H5", "group": "H, which leaves", "length_ang": 1.477, "bond_order": 0.8, "charge": -0.24}, {"atoms": "Si2–F1", "group": "F", "length_ang": 1.683, "bond_order": 0.53, "charge": -0.65, "hydrogen_bonds_accepted": 0, "angle_from_the_leaving_atom": 92}, {"atoms": "Si2–F3", "group": "F", "length_ang": 1.636, "bond_order": 0.59, "charge": -0.6, "hydrogen_bonds_accepted": 0, "angle_from_the_leaving_atom": 127}, {"atoms": "Si2–F4", "group": "F", "length_ang": 1.635, "bond_order": 0.6, "charge": -0.6, "hydrogen_bonds_accepted": 0, "angle_from_the_leaving_atom": 123}, {"atoms": "Si2–O6", "group": "O(O)", "length_ang": 1.809, "bond_order": 0.5, "charge": -0.51, "hydrogen_bonds_accepted": 1, "angle_from_the_leaving_atom": 82}]}, {"point": "saddle 2", "what": "Between the two ends of its descents, H5–O6 forms, Si2–H5 breaks, O6–O7 breaks and H18 moves from O11 to O10.", "unstable_mode_per_cm": "621i", "that_mode_mostly_changes": ["H5–O6", "O6–O7"], "free_energy_at_25_C_kJ_per_mol": {"ωB97M-V": 74.2, "PBE0-D3(BJ)": 51.5, "r²SCAN-D4": 13.2, "LC-ωPBE-D3(BJ)": 91.8, "CCSD(T)": 68.2, "ωB97M-V in C-PCM": 85.4}, "energy_without_thermal_terms_by_ωB97M-V_kJ_per_mol": 21.4, "centre": "Si2", "centre's_charge": 1.89, "centre's_neighbours": [{"atoms": "Si2–H5", "group": "H, which leaves", "length_ang": 1.574, "bond_order": 0.51, "charge": -0.15}, {"atoms": "Si2–F1", "group": "F", "length_ang": 1.633, "bond_order": 0.59, "charge": -0.6, "hydrogen_bonds_accepted": 0, "angle_from_the_leaving_atom": 162}, {"atoms": "Si2–F3", "group": "F", "length_ang": 1.622, "bond_order": 0.6, "charge": -0.59, "hydrogen_bonds_accepted": 0, "angle_from_the_leaving_atom": 95}, {"atoms": "Si2–F4", "group": "F", "length_ang": 1.635, "bond_order": 0.57, "charge": -0.58, "hydrogen_bonds_accepted": 1, "angle_from_the_leaving_atom": 94}, {"atoms": "Si2–O6", "group": "O(O)", "length_ang": 1.67, "bond_order": 0.7, "charge": -0.55, "hydrogen_bonds_accepted": 1, "angle_from_the_leaving_atom": 63}], "other_changing_bonds": [{"atoms": "H5–O6", "length_ang": 1.703, "bond_order": 0.25}, {"atoms": "O6–O7", "length_ang": 1.719, "bond_order": 0.61}]}, {"point": "the products' complex", "molecules": "SiH₃O₂F₃ + C₂H₄O₂ + 2 H₂O", "free_energy_at_25_C_kJ_per_mol": {"ωB97M-V": -436.8, "PBE0-D3(BJ)": -432.7, "r²SCAN-D4": -434.7, "LC-ωPBE-D3(BJ)": -440.8, "CCSD(T)": -440.6, "ωB97M-V in C-PCM": -427.6}, "energy_without_thermal_terms_by_ωB97M-V_kJ_per_mol": -507.8, "centre": "Si2", "centre's_charge": 2.04, "centre's_neighbours": [{"atoms": "Si2–H5", "group": "H(O), which leaves", "length_ang": 2.255, "bond_order": 0, "charge": 0.43}, {"atoms": "Si2–F1", "group": "F", "length_ang": 1.622, "bond_order": 0.61, "charge": -0.59, "hydrogen_bonds_accepted": 0}, {"atoms": "Si2–F3", "group": "F", "length_ang": 1.668, "bond_order": 0.56, "charge": -0.63, "hydrogen_bonds_accepted": 0}, {"atoms": "Si2–F4", "group": "F", "length_ang": 1.623, "bond_order": 0.61, "charge": -0.59, "hydrogen_bonds_accepted": 0}, {"atoms": "Si2–O6", "group": "OH", "length_ang": 1.672, "bond_order": 0.68, "charge": -0.86, "hydrogen_bonds_accepted": 2}, {"atoms": "Si2–O13", "group": "OH₂", "length_ang": 1.828, "bond_order": 0.45, "charge": -0.73, "hydrogen_bonds_accepted": 0}]}], "barrier": {"at_25_C_kJ_per_mol": {"ωB97M-V": 74.2, "PBE0-D3(BJ)": 51.5, "r²SCAN-D4": 26.7, "LC-ωPBE-D3(BJ)": 91.8, "CCSD(T)": 68.2, "ωB97M-V in C-PCM": 85.4}, "range_over_the_methods_kJ_per_mol": 65.1, "that_range_as_percent_of_ωB97M-V's_barrier": 88, "by_ωB97M-V_it_runs": "from the separate reactants to saddle 2", "its_parts_by_ωB97M-V_kJ_per_mol": {"energy_in_a_vacuum": 48.4, "the_continuum": -27.0, "zero_point_energy": 0.9, "thermal_enthalpy": -0.8, "minus_T_times_entropy": 52.7}, "the_same_rise_by_the_structures'_B3LYP-D4_kJ_per_mol": 43.1}, "rates": [{"celsius": 25, "barrier_by_ωB97M-V_kJ_per_mol": 74.2, "log10_of_the_rate_per_second_with_1_mol_per_L_of_etchant": {"ωB97M-V": -0.2, "PBE0-D3(BJ)": 3.8, "r²SCAN-D4": 8.1, "LC-ωPBE-D3(BJ)": -3.3, "CCSD(T)": 0.9, "ωB97M-V in C-PCM": -2.2}, "log10_of_the_dilute_rate_constant_from_the_separate_reactants_by_ωB97M-V_L_per_mol_s": -0.2}, {"celsius": 80, "barrier_by_ωB97M-V_kJ_per_mol": 84.3, "log10_of_the_rate_per_second_with_1_mol_per_L_of_etchant": {"ωB97M-V": 0.4, "PBE0-D3(BJ)": 3.8, "r²SCAN-D4": 7.7, "LC-ωPBE-D3(BJ)": -2.2, "CCSD(T)": 1.3, "ωB97M-V in C-PCM": -1.3}}], "other_minima": [{"point": "intermediate 2", "what": "an adduct", "molecules": "SiH₃OF₃ + C₂H₄O₃ + 2 H₂O", "free_energy_at_25_C_kJ_per_mol": {"ωB97M-V": 14.0, "PBE0-D3(BJ)": 14.2, "r²SCAN-D4": 7.9, "LC-ωPBE-D3(BJ)": 11.1, "CCSD(T)": 24.1, "ωB97M-V in C-PCM": 23.5}, "energy_without_thermal_terms_by_ωB97M-V_kJ_per_mol": -38.7, "centre": "Si2", "centre's_charge": 1.79, "centre's_neighbours": [{"atoms": "Si2–H5", "group": "H, which leaves", "length_ang": 1.469, "bond_order": 0.84, "charge": -0.24}, {"atoms": "Si2–F1", "group": "F", "length_ang": 1.728, "bond_order": 0.47, "charge": -0.61, "hydrogen_bonds_accepted": 1, "angle_from_the_leaving_atom": 90}, {"atoms": "Si2–F3", "group": "F", "length_ang": 1.686, "bond_order": 0.52, "charge": -0.65, "hydrogen_bonds_accepted": 0, "angle_from_the_leaving_atom": 92}, {"atoms": "Si2–F4", "group": "F", "length_ang": 1.634, "bond_order": 0.6, "charge": -0.6, "hydrogen_bonds_accepted": 0, "angle_from_the_leaving_atom": 121}, {"atoms": "Si2–O13", "group": "OH₂", "length_ang": 1.722, "bond_order": 0.58, "charge": -0.73, "hydrogen_bonds_accepted": 0, "angle_from_the_leaving_atom": 124}], "imaginary_modes_counted_as_real_per_cm": ["15i"]}, {"point": "intermediate 3", "what": "an adduct", "molecules": "SiC₂H₄O₃F₃⁻ + H₃O⁺ + 2 H₂O", "free_energy_at_25_C_kJ_per_mol": {"ωB97M-V": 21.0, "PBE0-D3(BJ)": 20.8, "r²SCAN-D4": 9.3, "LC-ωPBE-D3(BJ)": 18.1, "CCSD(T)": 38.7, "ωB97M-V in C-PCM": 42.1}, "energy_without_thermal_terms_by_ωB97M-V_kJ_per_mol": -44.6, "centre": "Si2", "centre's_charge": 1.69, "centre's_neighbours": [{"atoms": "Si2–H5", "group": "H, which leaves", "length_ang": 1.485, "bond_order": 0.79, "charge": -0.28}, {"atoms": "Si2–F1", "group": "F", "length_ang": 1.737, "bond_order": 0.46, "charge": -0.62, "hydrogen_bonds_accepted": 1, "angle_from_the_leaving_atom": 93}, {"atoms": "Si2–F3", "group": "F", "length_ang": 1.671, "bond_order": 0.53, "charge": -0.64, "hydrogen_bonds_accepted": 0, "angle_from_the_leaving_atom": 102}, {"atoms": "Si2–F4", "group": "F", "length_ang": 1.698, "bond_order": 0.5, "charge": -0.66, "hydrogen_bonds_accepted": 0, "angle_from_the_leaving_atom": 95}, {"atoms": "Si2–O6", "group": "O(O)", "length_ang": 1.861, "bond_order": 0.47, "charge": -0.48, "hydrogen_bonds_accepted": 1, "angle_from_the_leaving_atom": 88}, {"atoms": "Si2–O10", "group": "O(C)", "length_ang": 1.929, "bond_order": 0.37, "charge": -0.52, "hydrogen_bonds_accepted": 0, "angle_from_the_leaving_atom": 168}]}], "ways_into_side_wells": [{"from": "the reactants' complex", "to": "intermediate 2", "point": "held point 1", "what": "No lower saddle was found for this part, in which Si2–O13 forms. In its place this is the structure relaxed with Si2–O13 held apart, from which DFT falls to the bonded side when it's let go.", "force_left_on_that_bond_eV_per_ang": 0.05, "free_energy_at_25_C_kJ_per_mol": {"ωB97M-V": 32.7, "PBE0-D3(BJ)": 37.1, "r²SCAN-D4": 32.8, "LC-ωPBE-D3(BJ)": 36.5, "CCSD(T)": 35.9, "ωB97M-V in C-PCM": 38.2}, "energy_without_thermal_terms_by_ωB97M-V_kJ_per_mol": -16.1, "centre": "Si2", "centre's_charge": 1.85, "centre's_neighbours": [{"atoms": "Si2–H5", "group": "H, which leaves", "length_ang": 1.445, "bond_order": 0.87, "charge": -0.18}, {"atoms": "Si2–F1", "group": "F", "length_ang": 1.6, "bond_order": 0.64, "charge": -0.58, "hydrogen_bonds_accepted": 0, "angle_from_the_leaving_atom": 110}, {"atoms": "Si2–F3", "group": "F", "length_ang": 1.595, "bond_order": 0.65, "charge": -0.57, "hydrogen_bonds_accepted": 0, "angle_from_the_leaving_atom": 113}, {"atoms": "Si2–F4", "group": "F", "length_ang": 1.592, "bond_order": 0.65, "charge": -0.57, "hydrogen_bonds_accepted": 0, "angle_from_the_leaving_atom": 116}, {"atoms": "Si2–O13", "group": "OH₂", "length_ang": 3.368, "bond_order": 0, "charge": -0.83, "hydrogen_bonds_accepted": 0, "angle_from_the_leaving_atom": 65}]}, {"from": "intermediate 1", "to": "intermediate 3", "point": "saddle 3", "what": "Between the two ends of its descents, Si2–O10 forms.", "unstable_mode_per_cm": "50i", "that_mode_mostly_changes": ["Si2–O10"], "free_energy_at_25_C_kJ_per_mol": {"ωB97M-V": 46.9, "PBE0-D3(BJ)": 46.7, "r²SCAN-D4": 37.1, "LC-ωPBE-D3(BJ)": 45.9, "CCSD(T)": 60.9, "ωB97M-V in C-PCM": 65.2}, "energy_without_thermal_terms_by_ωB97M-V_kJ_per_mol": -11.1, "centre": "Si2", "centre's_charge": 1.75, "centre's_neighbours": [{"atoms": "Si2–H5", "group": "H, which leaves", "length_ang": 1.471, "bond_order": 0.81, "charge": -0.25}, {"atoms": "Si2–F1", "group": "F", "length_ang": 1.634, "bond_order": 0.58, "charge": -0.61, "hydrogen_bonds_accepted": 0, "angle_from_the_leaving_atom": 107}, {"atoms": "Si2–F3", "group": "F", "length_ang": 1.645, "bond_order": 0.58, "charge": -0.61, "hydrogen_bonds_accepted": 0, "angle_from_the_leaving_atom": 149}, {"atoms": "Si2–F4", "group": "F", "length_ang": 1.678, "bond_order": 0.54, "charge": -0.64, "hydrogen_bonds_accepted": 0, "angle_from_the_leaving_atom": 91}, {"atoms": "Si2–O6", "group": "O(O)", "length_ang": 1.883, "bond_order": 0.44, "charge": -0.49, "hydrogen_bonds_accepted": 1, "angle_from_the_leaving_atom": 86}, {"atoms": "Si2–O10", "group": "O(C)", "length_ang": 2.677, "bond_order": 0.08, "charge": -0.54, "hydrogen_bonds_accepted": 1, "angle_from_the_leaving_atom": 76}]}], "net_reaction": {"about": "That bond's reaction with the neutral reagent, between separate molecules in the continuum with no explicit water, each at 1 mol/L but for water, which is pure. The path's own products may differ from these, as by taking up water. Against eight measured equilibria, ωB97M-V's net reactions are 28 kJ/mol (109%) too favourable for the four in which HF replaces a borate's OH, and 6 (47%) off on average for the rest.", "smiles": "CC(=O)OO + F[SiH](F)F >> CC(=O)O + O[Si](F)(F)F", "free_energy_at_25_C_kJ_per_mol": {"ωB97M-V": -445.8, "PBE0-D3(BJ)": -438.4, "r²SCAN-D4": -436.2, "LC-ωPBE-D3(BJ)": -447.3, "CCSD(T)": -456.4, "ωB97M-V in C-PCM": -441.8}, "energy_without_thermal_terms_by_ωB97M-V_kJ_per_mol": -453.1}, "other_saddles_or_held_points": {"about": "These are the structures' own B3LYP-D4 energies, with no thermal terms, above the reactants' complex. None is on the paths above.", "list": [{"between": ["intermediate 2", "an adduct"], "is_a_saddle": true, "energy_kJ_per_mol": -5.3, "changing_bonds_ang": ["Si–O 2.02", "O–H 1.19", "O–H 1.22"]}, {"between": ["the products' complex", "an adduct"], "is_a_saddle": true, "energy_kJ_per_mol": 25.2, "changing_bonds_ang": ["Si–H 1.57", "H–O 1.70", "O–O 1.73"]}, {"between": ["the products' complex", "intermediate 3"], "is_a_saddle": true, "energy_kJ_per_mol": 26.6, "changing_bonds_ang": ["Si–H 1.58", "H–O 1.76", "O–O 1.73"]}]}, "starts_in_the_search": 7973, "doubts": ["Some of these results are doubtful; see the notes after them."], "series": ["Si–H, with F or SiH₃ on the centre, in which what changes is the number of SiH₃ groups on the centre", "Si–H, with F or GeH₃ on the centre, in which what changes is the number of GeH₃ groups on the centre", "Si–H, with H or F on the centre, in which what changes is the number of F groups on the centre", "Si–H, with OH or F on the centre, in which what changes is the number of F groups on the centre", "SiF₃–H with each etchant"], "structures_ang": {"the separate cluster": ["F 0.373 0.814 1.287", "Si -0.049 0.029 -0.030", "F 1.242 -0.058 -0.954", "F -0.407 -1.457 0.408", "H -1.159 0.673 -0.711"], "the reactants' complex": ["F -3.356 0.107 2.861", "Si -2.001 0.133 1.988", "F -2.007 -1.319 1.327", "F -2.337 1.256 0.903", "H -0.935 0.409 2.932", "O 0.006 0.228 0.549", "O 1.092 -0.547 1.045", "C 1.362 -1.613 0.250", "C 2.440 -2.455 0.856", "O 0.774 -1.834 -0.787", "O -1.239 -0.340 -2.147", "O -0.528 2.282 -2.503", "O 0.993 2.422 -0.286", "H -1.256 -0.859 -2.965", "H 3.125 -2.779 0.060", "H 2.985 -1.921 1.644", "H 1.964 -3.350 1.288", "H -0.560 -0.774 -1.586", "H -1.342 2.808 -2.461", "H -0.823 1.341 -2.411", "H 0.439 2.501 -1.111", "H 0.755 3.182 0.267", "H 0.446 1.123 0.284"], "saddle 1": ["F -2.915 0.175 3.273", "Si -1.715 0.176 2.171", "F -2.442 1.053 1.037", "F -1.694 -1.393 1.836", "H -0.620 0.736 2.946", "O -0.182 0.202 0.579", "O 1.010 -0.433 1.032", "C 1.348 -1.499 0.258", "C 2.542 -2.194 0.832", "O 0.734 -1.821 -0.735", "O -1.303 -0.578 -2.255", "O -0.179 1.837 -2.910", "O 0.604 2.345 -0.410", "H -0.655 -0.945 -1.617", "H 3.215 -2.477 0.010", "H 3.066 -1.571 1.567", "H 2.187 -3.114 1.323", "H -2.098 -0.408 -1.727", "H -0.865 2.420 -3.270", "H -0.634 0.975 -2.732", "H 0.307 2.269 -1.363", "H 0.135 3.110 -0.042", "H 0.155 1.137 0.197"], "intermediate 1": ["F -3.243 0.095 2.227", "Si -1.664 0.131 1.645", "F -1.706 -1.461 1.270", "F -1.034 0.331 3.140", "H -1.977 1.260 0.747", "O -0.043 0.305 0.859", "O 0.966 -0.607 1.329", "C 1.349 -1.491 0.393", "C 2.420 -2.398 0.919", "O 0.883 -1.536 -0.731", "O -1.250 -0.371 -1.990", "O -0.787 2.064 -2.302", "O 0.942 2.397 -0.518", "H -1.249 -0.857 -2.830", "H 3.304 -2.300 0.270", "H 2.688 -2.164 1.956", "H 2.058 -3.434 0.847", "H -0.502 -0.747 -1.462", "H -1.594 2.568 -2.092", "H -1.011 1.032 -2.197", "H -0.069 2.286 -1.562", "H 0.862 3.223 -0.014", "H 0.657 1.674 0.099"], "saddle 2": ["F 0.839 1.913 1.785", "Si -0.221 0.718 2.120", "F -0.852 1.394 3.452", "F 0.910 -0.370 2.577", "H -1.352 -0.366 1.966", "O -1.036 0.682 0.662", "O -0.652 1.841 -0.548", "C 0.409 1.533 -1.234", "C 0.808 2.608 -2.217", "O 1.069 0.494 -1.107", "O 0.217 -1.932 -0.833", "O 1.002 -2.945 1.387", "O -2.303 -1.504 -0.643", "H 1.098 -2.179 1.983", "H 1.066 2.135 -3.176", "H 1.711 3.100 -1.820", "H 0.020 3.358 -2.355", "H 0.555 -0.975 -0.871", "H 0.544 -2.352 0.046", "H 1.886 -3.343 1.336", "H -0.807 -1.854 -0.794", "H -2.180 -0.632 -0.219", "H -2.730 -1.323 -1.496"], "the products' complex": ["F 2.467 -1.475 -1.432", "Si 1.126 -2.050 -0.722", "F 1.969 -3.298 -0.004", "F 0.170 -3.093 -1.518", "H 1.001 -1.849 1.521", "O 0.651 -1.392 0.739", "O 0.700 1.725 -0.791", "C 0.719 2.089 0.386", "C 0.820 3.523 0.802", "O 0.664 1.242 1.398", "O -2.181 -1.137 1.210", "O -2.353 -0.820 -1.480", "O 0.206 -0.722 -1.578", "H 0.638 0.290 1.101", "H 0.769 4.182 -0.072", "H 0.012 3.761 1.511", "H 1.775 3.674 1.330", "H -1.205 -1.198 1.168", "H -2.359 -0.326 1.711", "H -2.742 -1.609 -1.889", "H -2.452 -0.947 -0.501", "H -0.819 -0.793 -1.593", "H 0.425 0.222 -1.296"], "intermediate 2": ["F 1.754 1.193 0.789", "Si 2.232 0.284 -0.601", "F 2.596 -0.552 -2.019", "F 2.017 -1.105 0.232", "H 3.534 0.964 -0.594", "O -0.172 0.937 2.585", "O -0.335 -0.482 2.623", "C -1.324 -0.927 1.814", "C -1.518 -2.402 1.983", "O -1.958 -0.206 1.070", "O 0.128 0.298 -3.757", "O -1.106 2.031 -0.272", "O 0.822 0.898 -1.375", "H -0.838 2.779 0.284", "H -1.533 -2.868 0.988", "H -2.502 -2.561 2.452", "H -0.737 -2.851 2.607", "H -0.099 -0.642 -3.852", "H -0.679 0.778 -4.007", "H -1.440 1.342 0.350", "H 0.042 1.417 -0.887", "H 0.556 0.632 -2.333", "H 0.558 1.044 1.919"], "intermediate 3": ["F 1.162 -0.440 -1.570", "Si 0.091 -1.808 -1.558", "F -0.034 -1.695 -3.221", "F -1.146 -2.971 -1.522", "H 1.203 -2.780 -1.403", "O 0.025 -1.694 0.298", "O -0.997 -0.805 0.786", "C -1.629 -0.221 -0.203", "C -2.679 0.752 0.179", "O -1.312 -0.496 -1.374", "O 0.833 2.058 -0.708", "O 1.545 1.723 1.670", "O 2.111 -0.710 1.714", "H 1.384 -1.141 1.193", "H -2.368 1.744 -0.184", "H -2.823 0.775 1.265", "H -3.614 0.479 -0.333", "H -0.102 2.308 -0.781", "H 0.901 1.157 -1.104", "H 1.234 1.907 0.678", "H 2.342 2.256 1.842", "H 1.809 0.698 1.732", "H 2.064 -1.097 2.603"], "held point 1": ["F 2.273 -2.007 -2.691", "Si 1.689 -0.807 -1.808", "F 2.909 0.211 -1.676", "F 0.582 -0.128 -2.730", "H 1.234 -1.317 -0.534", "O 0.549 1.380 -0.489", "O 0.808 1.890 0.818", "C 0.569 1.005 1.815", "C 1.014 1.571 3.128", "O 0.080 -0.092 1.640", "O -1.876 -1.073 -0.115", "O -2.024 1.556 -0.856", "O -0.919 -2.933 -1.967", "H -0.448 1.529 -0.624", "H 0.287 1.289 3.902", "H 1.136 2.660 3.085", "H 1.984 1.112 3.377", "H -2.569 -1.436 0.457", "H -1.156 -0.796 0.494", "H -2.182 0.595 -0.690", "H -2.254 1.702 -1.787", "H -1.264 -2.314 -1.284", "H -0.423 -3.596 -1.465"], "saddle 3": ["F -2.219 -3.392 0.681", "Si -0.882 -2.677 0.072", "F 0.250 -2.950 1.234", "F -0.286 -3.973 -0.810", "H -1.286 -1.983 -1.161", "O -1.282 -1.058 0.947", "O -0.226 -0.358 1.615", "C 0.870 -0.216 0.850", "C 1.874 0.690 1.482", "O 0.973 -0.771 -0.232", "O 1.344 1.123 -2.290", "O -2.312 0.832 -0.441", "O -0.509 2.451 -0.886", "H -1.940 0.051 0.115", "H 2.876 0.255 1.362", "H 1.651 0.875 2.539", "H 1.843 1.646 0.933", "H 1.445 0.362 -1.684", "H 2.217 1.546 -2.313", "H -1.514 1.551 -0.619", "H -3.009 1.265 0.083", "H 0.211 2.007 -1.421", "H -0.088 2.727 -0.056"]}, "notes_on_the_results": {"doubts": ["The structures' own method gives a barrier 31 kJ/mol lower, so ωB97M-V's own saddle may lie elsewhere."]}, "run_times": ["search by a learned potential (OrbMol-v2) plus a model of solvation, 4 runs (18 to 23 atoms): 284 to 1,580 s each on 16 vCPUs (AMD EPYC).", "convergence of saddles, with the descents to their ends, by B3LYP-D4 in C-PCM water, in PySCF, 7 runs (23 atoms): 382 to 840 s each on 8 vCPUs (AMD EPYC, Intel Xeon).", "relaxation of the lowest candidates by B3LYP-D4 in C-PCM water, in PySCF, 6 runs (23 atoms): 52 to 532 s each on 8 vCPUs (AMD EPYC, Intel Xeon).", "vibrations by B3LYP-D4 in C-PCM water, in PySCF, 10 runs (18 to 23 atoms): 214 to 967 s each on 16 vCPUs (AMD EPYC, Intel Xeon).", "def2-TZVPD single points in PySCF, in four functionals in SMD water, and in ωB97M-V also in C-PCM and a vacuum, 16 runs (5 to 23 atoms): 35 to 917 s each on 4 vCPUs (AMD EPYC).", "search by a learned potential (OrbMol-v2) plus a model of solvation, 4 runs (5 to 9 atoms): 21 to 279 s each on 4 vCPUs (AMD EPYC).", "relaxation of the lowest candidates by B3LYP-D4 in C-PCM water, in PySCF, 5 runs (5 to 18 atoms): 16 to 246 s each on 4 vCPUs (AMD EPYC).", "vibrations by B3LYP-D4 in C-PCM water, in PySCF, 4 runs (5 to 9 atoms): 21 to 58 s each on 4 vCPUs (AMD EPYC)."]}